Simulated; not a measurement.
{"formula": "LaTh3Bi4", "space_group": "Cmmm", "property": "plasma frequency and Fermi velocity", "method": {"name": "r²SCAN+rVV10", "program": "The DFT code and BoltzTraP2 26.3.1", "known_error": "In our tests on 28 metals, its plasma frequencies missed the measured ones by 13% in the median and were mostly too high, most of all in the magnets Fe and FeSn, at 1.7 and 2.6 times the measured."}, "notes": ["BoltzTraP2 interpolated the bands from 6105 irreducible k-points. The sums over the Fermi surface are at 300 K, without spin–orbit coupling. The plasma frequency is Drude's, unscreened. All electrons are taken to have one mean free path λ, which isn't calculated. Correlations that make electrons heavier are left out."], "structure": {"cell": {"a": 9.193, "b": 12.989, "c": 4.59}, "sites": [["La", "2a", 0, 0, 0], ["Th", "2b", 0.5, 0, 0], ["Th", "4f", 0.25, 0.25, 0.5], ["Bi", "4h", 0.253, 0, 0.5], ["Bi", "4i", 0, 0.2512, 0]], "relaxed_in": "r²SCAN+rVV10", "starting_structure": "a calculated one from the Alexandria database"}, "values": {"plasma_frequency_eV": 3.91, "rms_fermi_velocity_1e5_m_per_s": 5.54, "resistivity_times_mean_free_path_1e-16_ohm_m2": 18.5, "lowest_plasma_frequency_eV": 3.88, "highest_plasma_frequency_eV": 3.95, "resistivity_times_mean_free_path_along_best_axis_1e-16_ohm_m2": 18.0, "resistivity_times_mean_free_path_along_worst_axis_1e-16_ohm_m2": 18.7}, "ground_state": {"method": "r²SCAN+rVV10", "program": "dft", "energy_above_hull_meV_per_atom": 10, "magnetic_order": "none"}, "notes_on_the_results": {"notes": ["The plasma frequency is 3.95 eV along a, 3.91 along b and 3.88 along c, with a root mean square of 3.91. On their own k-mesh, these sums have 0.65 states per eV and atom at the Fermi level.", "The resistivity times λ is 18.0 × 10⁻¹⁶ Ω m² along a, 18.7 along c and 18.7 along b, with a harmonic mean of 18.5."]}, "run_times": {"this_property": ["r²SCAN+rVV10 single point with band energies, 14 runs (8 atoms, 180 k-points): from 10 s (bands at 54 k-points) to 2.8 min (bands at 2,035 k-points) on 16 vCPUs, summing to 12 min.", "BoltzTraP2, band interpolation and Boltzmann transport, 5 runs (8 atoms, 5 bands): from 4 s (54 irreducible k-points) to 28 s (2,289 irreducible k-points) on 4 vCPUs (AMD EPYC), summing to 46 s.", "BoltzTraP2, band interpolation and Boltzmann transport (8 atoms, 5 bands, 6,105 irreducible k-points): 2.2 min on 32 vCPUs (AMD EPYC).", "Together these used 4.5 vCPU-hours."]}}